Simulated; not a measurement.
{"formula": "Cu3VTe3S", "space_group": "R3m", "property": "lattice thermal conductivity", "of": {"temperature_K": 600}, "method": {"name": "the phonons' Boltzmann equation with three-phonon, four-phonon and isotope scattering, and wave-like tunnelling between branches, on forces from r²SCAN", "program": "The DFT code, phono3py 4.13 and FourPhonon 1.3, with our own scripts for the force constants", "known_error": "In our test of r²SCAN near 300 K on 44 crystals that are bonded in three dimensions, it lay typically 13% above single crystals' measured values and 50% above polycrystals', and one in ten was off by a factor of 2."}, "notes": ["Te and S are ordered here on sites with like surroundings, over which a real sample may mix them at random. The conductivity is the ordered model's. Scattering by disorder is left out, so the disordered alloy's may be several times lower, above all where it mixes unlike masses.", "The conductivity is a mean over directions, for the perfect lattice as it is at 0 K, whether or not that survives to this temperature.", "The force constants were fitted to the forces in 170 randomly displaced supercells, with Born charges found by perturbation theory with r²SCAN.", "The strongest bonds set the cubic forces' share, which says little of a loosely held atom.", "The carriers' medians are weighted by the heat that each mode carries, and that of the free path needn't be the product of the other two. These medians follow whichever modes still carry the heat, so more scattering can raise them.", "Branches are counted from the lowest at each wavevector.", "The phonons' mesh has 1,701 wavevectors, and a listed mode's share of the heat is that of all its equivalent wavevectors together. The modes nearest Γ also stand for the longer waves that the mesh misses, so their shares, and those of the lowest frequencies, depend on the mesh. The four-phonon rates are sampled at random, so the lifetime and share of a mode that is scattered mostly that way can be far off.", "Tunnelling between branches is in the conductivity, and is left out of the shares of the heat and of the medians.", "Wavevectors q are in the reciprocal axes of the conventional cell.", "The values leave out spin–orbit coupling.", "The remaining notes are on the crystal's structure and ground state.", "r²SCAN puts Cu's and Ag's filled d levels too high, so such a compound's gap is typically 0.6 to 1.1 eV too narrow, and can close."], "values": {"conductivity_W_per_m_K": 3.0, "conductivity_by_axis_W_per_m_K": {"a": 3.0, "b": 3.0, "c": 3.0}, "isotopically_pure_conductivity_W_per_m_K": 3.0, "conductivity_in_100_nm_grains_W_per_m_K": 1.9, "conductivity_by_axis_within_one_100_nm_grain_W_per_m_K": {"a": 1.9, "b": 1.9, "c": 1.9}, "frequency_below_which_heat_is_carried_in_100_nm_grains_cm-1": {"50%": 41, "90%": 72}, "percent_of_heat_by_the_lowest_three_branches_in_100_nm_grains": 85, "lattice_thermal_diffusivity_mm2_per_s": 1.8, "isochoric_heat_capacity_MJ_per_m3_K": 1.69, "heat_carriers": {"median_free_path_nm": 49, "median_speed_km_per_s": 1.8, "median_lifetime_ps": 26, "percent_of_heat_capacity_that_carries_half_the_heat": 1.1}, "frequency_below_which_heat_is_carried_cm-1": {"50%": 35, "90%": 62}, "percent_of_heat_by_frequency_cm-1": {"0 to 20": 21, "20 to 30": 17, "30 to 40": 23, "40 to 50": 19, "50 to 60": 10, "60 to 70": 4, "70 to 80": 3, "over 80": 5}, "percent_of_heat_by_branch": {"1": 25, "2": 32, "3": 34, "4": 3, "5": 1, "6": 1, "7 to 24": 4}, "modes_that_carry_the_most_heat": [{"branch": 3, "at": "q = (1/9, 0, 0)", "equivalent_wavevectors": 6, "frequency_cm-1": 19, "speed_km_per_s": 3.5, "lifetime_ps": 66, "percent_of_heat": 4.0}, {"branch": 3, "at": "q = (0, 0, 1/7)", "equivalent_wavevectors": 2, "frequency_cm-1": 15, "speed_km_per_s": 3.2, "lifetime_ps": 190, "percent_of_heat": 3.0}, {"branch": 3, "at": "q = (0, 1/9, 1/7)", "equivalent_wavevectors": 6, "frequency_cm-1": 24, "speed_km_per_s": 3.3, "lifetime_ps": 54, "percent_of_heat": 2.4}, {"branch": 3, "at": "q = (1/9, 0, 1/7)", "equivalent_wavevectors": 6, "frequency_cm-1": 24, "speed_km_per_s": 3.3, "lifetime_ps": 49, "percent_of_heat": 2.2}, {"branch": 1, "at": "q = (1/9, 0, 0)", "equivalent_wavevectors": 6, "frequency_cm-1": 10, "speed_km_per_s": 1.9, "lifetime_ps": 120, "percent_of_heat": 2.1}, {"branch": 3, "at": "q = (1/9, 1/9, 1/7)", "equivalent_wavevectors": 12, "frequency_cm-1": 35, "speed_km_per_s": 3.1, "lifetime_ps": 31, "percent_of_heat": 2.0}, {"branch": 2, "at": "q = (1/9, 0, 0)", "equivalent_wavevectors": 6, "frequency_cm-1": 11, "speed_km_per_s": 2.0, "lifetime_ps": 100, "percent_of_heat": 2.0}, {"branch": 2, "at": "q = (1/9, 0, 1/7)", "equivalent_wavevectors": 6, "frequency_cm-1": 14, "speed_km_per_s": 1.9, "lifetime_ps": 95, "percent_of_heat": 1.4}], "heat_capacity_weighted_anharmonic_linewidth_percent_of_frequency": 3.6, "that_linewidth_without_four_phonon_scattering_percent": 1.2, "cubic_forces_at_classical_thermal_displacements_percent_of_harmonic": 27, "four_phonon_percent_of_heat_carrying_phonons_scattering": 18, "tunnelling_percent_of_conductivity": 2}, "structure": {"cell": {"a": 8.055, "c": 10.308}, "sites": [["Cu", "9b", 0.1599, 0.8401, 0], ["V", "3a", 0, 0, 0.1677], ["Te", "9b", 0.1727, 0.8273, 0.2496], ["S", "3a", 0, 0, 0.9538]], "relaxed_in": "r²SCAN", "starting_structure": "a calculated one, made by putting other elements into a structure from the Materials Project or the Crystallography Open Database and relaxing it with the learned potential PET-OMat"}, "ground_state": {"method": "r²SCAN", "program": "dft", "energy_above_hull_meV_per_atom": 3, "magnetic_order": "none"}, "notes_on_the_results": {"notes": ["The conductivity would be 26% higher without four-phonon scattering, and 1% lower in the relaxation-time approximation.", "Our own correction for the longest sound waves, which phono3py's mesh samples poorly, gives 10% of the conductivity.", "The grains' walls are taken to scatter every phonon. The conductivity in grains includes 0.07 W/(m K) of tunnelling, which was calculated again with the walls' scattering added to the modes' widths. The values by axis within one grain include tunnelling.", "By the fitted force constants, the lowest optical mode at Γ is 65 cm⁻¹, moving the atoms mostly perpendicular to c, with 63% of its kinetic energy on Te and 37% on Cu; and the lowest mode of the waves that double the cell, at q = (1/2, 0, 1/2), is 38 cm⁻¹, with 60% of its kinetic energy on Te and 30% on Cu. Under 40 cm⁻¹ the fit can be off by tens of cm⁻¹, and can hide a weak instability. A mode can be low because its atoms are heavy, so these shares needn't show which atom is held most loosely.", "A separate calculation of its harmonic spectrum, by frozen waves, found no imaginary mode at its own wavevectors."]}, "run_times": {"this_property": ["Drawing of randomly displaced supercells: 1 s on 4 vCPUs (AMD EPYC).", "r²SCAN single point, 58 runs: from 11 s (40 atoms, 9 k-points) to 25 s (40 atoms, 16 k-points) on 16 vCPUs (AMD EPYC), summing to 14 min.", "r²SCAN single point, 116 runs: from 19 s (24 atoms, 2×2×2 k-mesh) to 59 s (40 atoms, 6 k-points) on 4 vCPUs (AMD EPYC), summing to 62 min.", "r²SCAN DFPT permittivity and Born charges with their ground state (8 atoms, 112 k-points, 250-point k-mesh for the density and further k-points of its own for the field's response): 33 s on 16 vCPUs (AMD EPYC).", "phono3py and FourPhonon, phonon Boltzmann transport with three-phonon scattering and randomly sampled four-phonon processes, after a fit of force constants to given forces (8 atoms, 1,701 three-phonon q-points): 3.2 min on 16 vCPUs (AMD EPYC).", "Together these used 8.9 vCPU-hours."]}}